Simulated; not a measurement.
{"formula": "Mg3CdI8", "space_group": "R-3m", "property": "relaxed structure and formation energy", "method": {"name": "r²SCAN+rVV10", "program": "our DFT code", "known_error": "On layered crystals in our tests, it missed measured formation enthalpies by 0.08 eV per atom and volumes by 1.9% on average. Its competing phases and elements may have used any of our builds. Put on one zero, their energies agreed within 0.13 meV per atom in nine of ten, but about one magnetic run in fifty ended in another state."}, "notes": ["A learned potential took the relaxation's first steps, and DFT finished it. No distortion of lower symmetry was looked for, except any that an order of spins or orbitals brings, so the crystal may be unstable against one.", "The values with spin–orbit coupling rest on a further run, with no atom moved. All the others leave it out. In our tests on six compounds, our DFT code and VASP differed by 0.01 eV per atom on average in the coupling's effect on the formation energy.", "The hull is built from a list of measured and predicted phases of these elements, in the same method. Most of those were relaxed by a learned potential and then loosely by DFT, which in a few left the potential's cell as it was.", "A label such as I1 counts that element's sites, in the structure's order.", "The formation energy is relative to hcp Mg, hcp Cd and solid I₂.", "Our list of phases has no other structure of this formula, so none was compared.", "The gap of a halide in r²SCAN+rVV10 is typically 25 to 35% too narrow, by our tests.", "With spin–orbit coupling a gap in r²SCAN+rVV10 is usually too narrow, so it needn't be nearer the real one than the gap without."], "structure": {"cell": {"a": 8.361, "c": 20.726}, "sites": [["Mg", "9d", 0.5, 0, 0.5], ["Cd", "3b", 0, 0, 0.5], ["I", "6c", 0, 0, 0.2471], ["I", "18h", 0.1637, 0.8363, 0.0853]], "relaxed_in": "r²SCAN+rVV10", "before_relaxation": {"source": "a calculated one from the Alexandria database", "space_group": "R-3m", "cell": {"a": 8.47, "c": 22.929}, "sites": [["Mg", "9d", 0.5, 0, 0.5], ["Cd", "3b", 0, 0, 0.5], ["I", "6c", 0, 0, 0.2395], ["I", "18h", 0.163, 0.837, 0.0928]]}}, "values": {"formation_energy_eV_per_atom": -1.091, "energy_above_hull_meV_per_atom": 3, "cohesive_energy_eV_per_atom": 2.62, "band_gap_eV": 2.62, "gap_is_direct": false, "least_direct_gap_eV": 2.64, "density_g_per_cm3": 4.77, "volume_Å3_per_atom": 34.86, "magnetic_order": "none", "formation_energy_with_spin_orbit_eV_per_atom": -1.074, "band_gap_with_spin_orbit_eV": 2.32, "least_direct_gap_with_spin_orbit_eV": 2.32, "dimensions_of_bonding": 2, "is_polar": false, "nearest_neighbours_Å": {"Mg–I": 2.93, "Cd–I": 2.98}, "neighbours": {"Mg": "6 I at 2.93 Å [MgI₆ octahedron]", "Cd": "6 I at 2.98 Å [CdI₆ octahedron]", "I1": "3 Mg at 2.93 Å", "I2": "2 Mg at 2.93 Å and 1 Cd at 2.98 Å"}, "lowest_mixture_of_other_formulas": [{"formula": "MgI2", "space_group": "P-3m1", "share_of_atoms": 0.75, "formation_energy_eV_per_atom": -1.223, "structure_is_from": "the Materials Project"}, {"formula": "CdI2", "space_group": "P6_3mc", "share_of_atoms": 0.25, "formation_energy_eV_per_atom": -0.71, "structure_is_from": "the Materials Project"}], "energy_above_that_mixture_meV_per_atom": 3}, "notes_on_the_results": {"notes": ["Through its 6 I, Mg shares edges with 4 Mg and 2 Cd. Through its 6 I, Cd shares edges with 6 Mg.", "The strongest bonds, judged by their lengths, form layers, and the shortest contact between those is I–I at 4.26 Å.", "The relaxed crystal is itself among the listed phases, one from Alexandria.", "No moments survive from a start with parallel spins.", "The band gap is indirect, from a point near k = (0.2, 0.2, 0) to Γ. The least direct gap lies at Γ. Here k is in the reciprocal axes of the conventional cell."]}, "run_times": {"relaxation_and_ground_state": ["The learned potential PET-MAD, first guess at the structure, which DFT may not use (12 atoms): 12 s on 4 vCPUs (Intel Xeon).", "Our DFT code, r²SCAN+rVV10 single point, 2 runs (12 atoms): 9 s (16 k-points) and 23 s (3×3×3 k-mesh, spin-polarised) on 4 vCPUs (Intel Xeon).", "Our DFT code, r²SCAN+rVV10 relaxation (12 atoms, 3×3×3 k-mesh, 6 steps): 23 s on 4 vCPUs (Intel Xeon).", "Our DFT code, r²SCAN+rVV10 relaxation (12 atoms, 98 k-points, 2 steps): 7 s on 16 vCPUs (Intel Xeon).", "Our DFT code, r²SCAN+rVV10 single point with band energies (12 atoms, 3×3×3 k-mesh, bands at 36 k-points): 11 s on 16 vCPUs (Intel Xeon).", "Our DFT code, r²SCAN+rVV10 single point with band energies (12 atoms, 3×3×3 k-mesh, bands at 22 k-points): 19 s on 4 vCPUs (Intel Xeon).", "Our DFT code, r²SCAN+rVV10+SOC single point with band energies, 2 runs (12 atoms, 16 k-points): 7 s (with a search for the band edges over many further k-points) and 17 s (bands at 10 k-points) on 16 vCPUs.", "Together these used 17 vCPU-minutes."]}}